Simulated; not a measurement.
{"formula": "Cu2HgSiSe2S2", "space_group": "Fmm2", "property": "point defect", "of": {"defect": "F on S's site"}, "method": {"name": "DD-RSH-CAM supercell at one k-point, with the atoms held where r²SCAN left them after a search in PBEsol, and corrected for its size", "program": "VASP 6.6.1, with our DFT code for the band gap and the permittivities, and pydefect 0.10.1 for the correction", "known_error": "Seventeen donors' levels were 0.19 eV from measured ones on average, but the six deeper than 0.1 eV were 0.4 off and the worst 1.7."}, "notes": ["Those differ slightly, which adds to the error of any difference between the runs, and can by itself fail a check.", "Only the nearest neighbours are listed, so longer bonds may be left out.", "The remaining notes are on the crystal's structure and ground state.", "r²SCAN puts Cu's and Ag's filled d levels too high, so such a compound's gap is typically 0.6 to 1.1 eV too narrow, and can close."], "caution": "Some of these results are doubtful; see the notes after them.", "structure": {"cell": {"a": 7.92, "b": 7.962, "c": 10.574}, "sites": [["Cu", "8b", 0.25, 0.25, 0], ["Hg", "4a", 0, 0, 0.2376], ["Si", "4a", 0, 0, 0.7272], ["Se", "8c", 0, 0.2195, 0.8681], ["S", "8d", 0.2167, 0, 0.6043]], "relaxed_in": "r²SCAN", "starting_structure": "a calculated one from the Open Quantum Materials Database"}, "values": {"host_band_gap_eV": 1.71, "stable_charges": [1, -1], "transition_levels": [{"charges": "+1/-1", "above_valence_band_eV": 1.41, "below_conduction_band_eV": 0.3}]}, "ground_state": {"method": "r²SCAN", "program": "our DFT code", "energy_above_hull_meV_per_atom": 23, "magnetic_order": "none"}, "notes_on_the_results": {"notes": ["Charges from +1 to −1 were calculated, in a supercell of 48 atoms whose images lie 10.3 Å apart. There, at one mean-value k-point, away from Γ, VASP relaxed twelve defect structures with PBEsol, and then, with r²SCAN, the best at each charge that the defect held. A relaxation stops, often at its first step in the second functional, once it is predicted to gain under 4 meV more in the first or 8 meV in the second, and that gain is counted. One that runs out of steps may have up to 50 meV left. The size correction (after Kumagai and Oba) uses a static permittivity of 10.9 to 17.2 by axis, from our DFT code's perturbation theory with r²SCAN. That functional gives this crystal a direct gap of only 0.53 eV, so the permittivity is a rough one, from a coarse k-mesh that avoids the points of high symmetry.", "VASP then ran DD-RSH-CAM on three of the defect's structures and on the perfect cell, with the atoms held. Those are the states that were stable in r²SCAN or might become so, and the hybrid hasn't tested any other charge. The valence-band top is the perfect cell's highest level, moved by r²SCAN's step from its k-point to the true top, and the gap of 1.7 eV is DD-RSH-CAM's by our DFT code. These values leave out spin–orbit coupling, which hardly changes the ground state's gap. DD-RSH-CAM's share of exact exchange falls from 100% at short range to 10% at long range, which is the inverse of the crystal's electronic permittivity, and is half way between at 0.4 Å. In our tests DD-RSH-CAM gives Cu₂O its measured gap, but makes those of CuCl, CuBr and CuI 0.5 to 0.8 eV too wide.", "As the Fermi level rises through the gap, the defect's charge goes from +1 to −1. (+1/−1) lies 1.41 eV above the valence-band top and 0.30 eV below the conduction-band bottom. It takes more than one electron at once (negative U), and there the charge 0 lies 0.22 eV higher.", "Counting from the valence-band top, the study from r²SCAN's energies, in HSE06's gap of 1.3 eV, has (+1/−1) at 1.09 eV. That puts (+1/−1) 0.22 eV below HSE06's conduction-band bottom.", "At a charge of +1, it has 1 Si at 1.61 Å, where S had 1 Si at 2.15 Å, 2 Cu at 2.29 Å and 1 Hg at 2.65 Å (of which 2 Cu are now 3.39 Å away and 1 Hg is now 3.39 Å away), and lies 0.7 Å off the site, and 2 Cu atoms have moved 0.8 Å away from the defect's site. At a charge of −1, it has 1 Si at 1.61 Å and 1 Hg at 2.61 Å, where S had 1 Si at 2.15 Å, 2 Cu at 2.29 Å and 1 Hg at 2.65 Å (of which 2 Cu are now 3.14 to 3.22 Å away), and lies 1.1 Å off the site, and one Hg atom has moved 1.5 Å towards the defect's site.", "At a charge of −1, DD-RSH-CAM leaves a force of 0.8 eV/Å, net of any in the perfect cell, on an atom, so that state might gain up to some tenths of an eV by relaxing."]}, "run_times": {"this_property": ["Our DFT code, r²SCAN DFPT permittivity and Born charges with their ground state (8 atoms, 245 k-points, further k-points of its own for the field's response): 72 s on 16 vCPUs (AMD EPYC).", "Our DFT code, RPA@r²SCAN dielectric matrix at one q-point with its ground state (8 atoms, 4 k-points, 695 empty bands, 150 eV screening cutoff): 20 s on 16 vCPUs (AMD EPYC).", "Our DFT code, DD-RSH-CAM single point (8 atoms, 5×5×5 k-mesh): 85 s on 16 vCPUs (AMD EPYC).", "Our DFT code, DD-RSH-CAM's screened stand-in single point with band energies (8 atoms, 5×5×5 k-mesh, bands at 2 k-points): 1.8 min on 16 vCPUs (AMD EPYC).", "Our DFT code, r²SCAN single point (8 atoms, 4×4×4 k-mesh): 5 s on 4 vCPUs (AMD EPYC).", "Our DFT code, HSE06 single point with band energies (8 atoms, 5×5×5 k-mesh, bands at 2 k-points): 83 s on 16 vCPUs (AMD EPYC).", "Our DFT code, r²SCAN single point with band energies (8 atoms, 5×5×5 k-mesh, bands at 4 k-points): 11 s on 4 vCPUs (AMD EPYC).", "Our DFT code, r²SCAN DFPT permittivity and Born charges with their ground state (8 atoms, 4×4×4 k-mesh): 7.1 min on 4 vCPUs (AMD EPYC).", "Our DFT code, r²SCAN DFPT Γ-point phonons with their ground state (8 atoms, 4×4×4 k-mesh): 27 s on 16 vCPUs (AMD EPYC).", "pydefect, finite-size charge corrections, 13 runs: 2 to 3 s each on 4 vCPUs (AMD EPYC), summing to 27 s.", "Its runs, timed or not, include those on the perfect crystal, and the semilocal search for the defect's structures."]}}